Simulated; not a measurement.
{"formula": "BaCeO3", "space_group": "Imma", "property": "Seebeck coefficient against doping and temperature", "of": {"carriers": "holes"}, "method": {"name": "Boltzmann equation at a constant relaxation time, on r²SCAN's bands with spin–orbit coupling", "program": "The DFT code and BoltzTraP2 26.3.1", "known_error": "In our only tests with gaps over 1 eV in r²SCAN, on three oxides and TiCoSb, whose gaps reach 2.2 eV, it fell short of all 14 measured coefficients, typically by a third."}, "notes": ["BoltzTraP2 interpolated the bands from 131 k-points that symmetry leaves distinct, and misses further points near the edges by about 1 meV.", "Each mass is that of one parabolic band with as many holes and the same conductivity or Seebeck coefficient.", "The values without an axis are for grains of all orientations side by side.", "While one sign of carrier conducts, the coefficient depends on how the relaxation time changes with energy, and not on its length. The second set of values has scattering in proportion to the density of states, which in doped crystals missed measurements by more, nearly always falling short, and sometimes had the wrong sign.", "Doping only moves the Fermi level in the static crystal's bands, which is crude at 10²¹ per cm³. Phonon drag and polarons are left out, and whether the crystal can be so doped or so heated isn't calculated.", "The remaining notes are on the crystal's structure and ground state.", "The gap in r²SCAN is typically 20 to 30% too narrow, by our tests."], "structure": {"cell": {"a": 6.221, "b": 8.777, "c": 6.284}, "sites": [["Ba", "4e", 0, 0.25, 0.4902], ["Ce", "4a", 0, 0, 0], ["O", "4e", 0, 0.25, 0.9162], ["O", "8g", 0.25, 0.0472, 0.25]], "relaxed_in": "r²SCAN", "starting_structure": "a calculated one from the Materials Project"}, "values": {"net_doping_per_cm3": [1e+18, 1e+19, 1e+20, 1e+21], "seebeck_coefficient_microvolt_per_K": {"300 K": [540, 346, 178, 91], "600 K": [696, 499, 311, 162], "900 K": [783, 585, 390, 214]}, "seebeck_coefficient_with_scattering_by_density_of_states_microvolt_per_K": {"300 K": [452, 258, 91, 15], "600 K": [572, 375, 187, 52], "900 K": [655, 457, 263, 100]}, "seebeck_coefficient_by_axis_microvolt_per_K": {"a": {"300 K": [540, 345, 177, 88], "600 K": [692, 494, 306, 157], "900 K": [779, 581, 386, 210]}, "b": {"300 K": [543, 349, 182, 98], "600 K": [707, 510, 321, 171], "900 K": [791, 593, 398, 218]}, "c": {"300 K": [538, 344, 175, 87], "600 K": [690, 493, 304, 158], "900 K": [779, 581, 387, 212]}}, "conductivity_over_relaxation_time_1e18_per_ohm_m_s": {"300 K": [0.019, 0.19, 1.7, 14], "600 K": [0.015, 0.15, 1.4, 12], "900 K": [0.012, 0.12, 1.2, 11]}, "conductivity_over_relaxation_time_by_axis_1e18_per_ohm_m_s": {"a": {"300 K": [0.02, 0.2, 1.8, 14], "600 K": [0.016, 0.15, 1.5, 13], "900 K": [0.012, 0.12, 1.2, 11]}, "b": {"300 K": [0.018, 0.18, 1.7, 14], "600 K": [0.015, 0.15, 1.5, 13], "900 K": [0.013, 0.13, 1.3, 12]}, "c": {"300 K": [0.019, 0.19, 1.7, 13], "600 K": [0.014, 0.14, 1.4, 11], "900 K": [0.011, 0.11, 1.1, 9.7]}}, "fermi_level_below_the_valence_band_top_eV": {"300 K": [-0.09, -0.03, 0.04, 0.17], "600 K": [-0.27, -0.15, -0.02, 0.13], "900 K": [-0.48, -0.3, -0.12, 0.08]}, "conductivity_mass_in_electron_masses": {"300 K": [1.5, 1.5, 1.6, 2.0], "600 K": [1.9, 1.9, 1.9, 2.3], "900 K": [2.3, 2.3, 2.4, 2.6]}, "seebeck_mass_in_electron_masses": {"300 K": [1.4, 1.5, 1.7, 3.2], "600 K": [2.4, 2.4, 2.6, 3.4], "900 K": [3.1, 3.2, 3.2, 3.6]}, "highest_power_factor_over_relaxation_time_1e10_W_per_m_K2_s": {"300 K": 12, "600 K": 33, "900 K": 49}, "doping_at_that_power_factor_per_cm3": {"300 K": 1e+21, "600 K": 1e+21, "900 K": 1e+21}, "seebeck_coefficient_at_that_power_factor_microvolt_per_K": {"300 K": 91, "600 K": 162, "900 K": 214}, "with_a_coefficient_of_at_least_100_microvolt_per_K": {"highest_power_factor_over_relaxation_time_1e10_W_per_m_K2_s": {"300 K": 10}, "doping_at_that_power_factor_per_cm3": {"300 K": 7e+20}, "seebeck_coefficient_at_that_power_factor_microvolt_per_K": {"300 K": 101}}, "gap_of_these_bands_eV": 2.27}, "ground_state": {"method": "r²SCAN", "program": "dft", "energy_above_hull_meV_per_atom": 0, "magnetic_order": "none"}, "notes_on_the_results": {"notes": ["The bands have a gap of 2.27 eV, against a gap of 2.50 eV without spin–orbit coupling. r²SCAN puts empty f bands too low and filled ones too high, so these results would be unreliable if the narrow f bands of Ce lay near a band edge, which this calculation doesn't tell.", "Within 0.3 eV of their top, the valence bands have maxima at Γ (one valley) and at Γ (one valley, 0.11 eV lower).", "The highest power factor is sought among the dopings of 10¹⁷ to 10²¹ per cm³ that give the coefficient the carriers' own sign, and leave the Fermi level within 0.5 eV of the gap. At 300, 600 and 900 K it is still rising at one of those limits. At 300 K its coefficient is under 100 μV/K in size, so the carriers' own conduction of heat would leave a poor thermoelectric."]}, "run_times": {"this_property": ["r²SCAN+SOC single point with band energies, 2 runs (10 atoms, 4×4×4 k-mesh): 16 s (bands at 46 k-points) and 21 s (bands at 105 k-points) on 16 vCPUs (AMD EPYC).", "BoltzTraP2, band interpolation and Boltzmann transport (10 atoms, 23 bands, 131 irreducible k-points): 10 s on 4 vCPUs (AMD EPYC).", "BoltzTraP2, band interpolation and search for valleys (10 atoms, 23 bands, 131 irreducible k-points): 3 s on 4 vCPUs (AMD EPYC).", "Together these used 11 vCPU-minutes."]}}